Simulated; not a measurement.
{"formula": "TiV5Pt2", "space_group": "P-4m2", "property": "orbital make-up of the electronic states", "method": {"name": "r²SCAN, with Löwdin's projections of the states", "program": "our DFT code", "known_error": "In our tests on 61 crystals, our DFT code and VASP agreed within 0.05 eV on a centre and 1 point on a share nine times in ten, but another choice of orbitals often changes a share by 10 to 60% of itself, and typically moves a centre by 0.1 eV, or by 0.3 for an early metal's d and 0.7 for a metal's p."}, "notes": ["Our DFT code projects the states on free atoms' orbitals, made orthogonal by Löwdin's method, and our own script averages over energy, so counts and shares are approximate.", "A shell's centre is the mean energy of the middle 80% of its filled states, over all its element's atoms, and its marks are the means around their 10% and 90% points. Its count includes its share of the bonds, so a formally empty shell has one too.", "Energies are from the Fermi level, and states are counted down to −12 eV, or −17 for Ti 3d and V 3d. A shell may have gaps between its marks, so its centre is a mean and needn't be a level. Weight in a distant band can pull a mark far out, and the centre too.", "Densities of states are of both spins, and are converged to about 5%, except beside narrow peaks and in dips. Those at the Fermi level are averaged over about 0.1 eV, so beside a steep edge they take in its tail.", "The rest of the states lies in shells that aren't named, such as most elements' outer s, or in no orbital, as between the atoms. Most metals' empty p shells aren't projected on, so their neighbours' counts and shares take in part of that weight.", "These states are calculated without spin–orbit coupling, which would split Pt 5d."], "caution": "The crystal's structure or ground state is in some doubt; see the notes after the results.", "structure": {"cell": {"a": 4.813, "c": 4.846}, "sites": [["Ti", "1a", 0, 0, 0], ["V", "1d", 0, 0, 0.5], ["V", "4k", 0.2504, 0.5, 0.2552], ["Pt", "2g", 0, 0.5, 0.7541]], "relaxed_in": "r²SCAN", "starting_structure": "a calculated one from the Open Quantum Materials Database"}, "values": {"filled_shells": {"Ti 3d": {"electrons_per_atom": 3.0, "centre_eV": -2.07, "lower_mark_eV": -5.2, "upper_mark_eV": -0.6}, "V 3d": {"electrons_per_atom": 3.9, "centre_eV": -1.83, "lower_mark_eV": -4.9, "upper_mark_eV": -0.5}, "Pt 5d": {"electrons_per_atom": 8.7, "centre_eV": -4.85, "lower_mark_eV": -5.5, "upper_mark_eV": -3.2}}, "states_at_the_fermi_level_per_eV_per_atom": 0.87, "mean_states_per_eV_per_atom_in_ranges_from_the_fermi_level": {"−1.5 to 0 eV": 1.04, "−0.3 to 0 eV": 0.65, "0 to 0.3 eV": 1.42, "0 to 1.5 eV": 1.15}, "shares_at_the_fermi_level_percent": {"V 3d": 77, "Pt 5d": 8, "Ti 3d": 6, "the rest": 8}, "states_at_the_fermi_level_per_eV_per_atom_of_its_element": {"Ti 3d": 0.42, "V 3d": 1.07, "Pt 5d": 0.29}}, "ground_state": {"method": "r²SCAN", "program": "our DFT code", "energy_above_hull_meV_per_atom": 16, "magnetic_order": "antiferromagnetic", "kind_of_order_is_decided_in_this_method": false}, "notes_on_the_results": {"notes": ["Within 1.5 eV of the Fermi level the density of states, per eV and atom and averaged over about 0.1 eV, is highest (1.90) at the lower end of that range. Within 1.5 eV of the Fermi level it is lowest (0.57) at −0.35 eV.", "The remaining notes are on the crystal's structure and ground state.", "The magnetic order is undecided, since the lowest states are too close to rank with confidence. DFT often gives a metal weak moments that the real one lacks, so this one's may not be real."]}, "run_times": {"this_property": ["Our DFT code, r²SCAN single point with density of states (16 atoms, 8×8×8 k-mesh, 14×14×14 k-mesh for the density of states, spin-polarised): 2.9 min on 16 vCPUs (AMD EPYC)."]}}